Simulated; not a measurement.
{"formula": "ScTl", "space_group": "P4/mmm", "property": "Bader charges", "method": {"name": "r²SCAN, with Bader's analysis of the density", "program": "our DFT code", "known_error": "In our tests on over 100 crystals, our DFT code's and VASP's mean charges of an element differed by 0.01 e in the median, and by about 0.3 e at most, in perchlorates, where our DFT code's match a calculation with all the electrons."}, "notes": ["A Bader charge is not an oxidation state: in a salt it's usually smaller, and in an alloy it also counts how the atoms share the space.", "Our own script averages the atoms' charges, and gives any maximum of the density on a bond between two like atoms of a non-metal or metalloid to those atoms.", "Electrons between the atoms, as in an electride, count as an atom's unless the density has a maximum there.", "The values leave out spin–orbit coupling.", "The remaining notes are on the crystal's structure and ground state.", "r²SCAN can give a metal moments that are too large, or that the real one lacks, and can choose the wrong order."], "caution": "The crystal's structure or ground state is in some doubt; see the notes after the results.", "values": {"mean_charges_e": {"Sc": 1.31, "Tl": -1.31}, "mean_basin_volumes_Å3": {"Sc": 13.9, "Tl": 32.0}}, "structure": {"cell": {"a": 3.266, "c": 4.298}, "sites": [["Sc", "1a", 0, 0, 0], ["Tl", "1d", 0.5, 0.5, 0.5]], "relaxed_in": "r²SCAN", "starting_structure": "a calculated one, made by putting other elements into a structure from the Materials Project or the Crystallography Open Database and relaxing it with the learned potential PET-OMat"}, "ground_state": {"method": "r²SCAN", "program": "our DFT code", "energy_above_hull_meV_per_atom": 0, "magnetic_order": "antiferromagnetic", "kind_of_order_is_decided_in_this_method": false}, "notes_on_the_results": {"notes": ["The remaining notes are on the crystal's structure and ground state.", "Learned potentials relaxed some other structures of this formula and put them higher, and DFT didn't calculate them, so one may still be lower.", "The magnetic order is undecided, since the lowest states are too close to rank with confidence."]}, "run_times": {"this_property": ["Our DFT code, r²SCAN single point with Bader charges (4 atoms, 2,304 k-points, spin-polarised): 21 s on 4 vCPUs (AMD EPYC)."]}}